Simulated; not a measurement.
{"film": "amorphous In–Ga–Zn oxide (In:Ga:Zn = 2:1:1)", "defect": "one added H", "method": "Plane-wave PAW DFT in VASP 6.6.1, with the potentials In_d, Ga_d_GW, Zn, O and H, at 450 eV, in a periodic amorphous cell of about 72 metal atoms, made self-consistent at the one k-point (¼, ¼, ¼). Each run begins with a rough one in PBEsol, which in a charged cell gives a BRMIX warning, as it starts from neutral atoms. Every run is a single point at a structure that r²SCAN relaxed in our DFT code, in a cell that a learned potential had quenched. A defect's structure is a minimum from a search about one site. It needn't be the lowest there, nor its charge the stable one. The cell has one defect for about 100 O, and a uniform background cancels any charge. Its O are matched to the perfect film's by the least movement, which also names any vacant site, and a distance from the defect is from the nearest of that site and its H. r²SCAN and LAK are meta-GGAs, and HSE06 is a screened hybrid. A quadrupole coupling, as NMR sees it, is C_Q = eQV_zz/h, where V_zz is the largest principal value in size of the electric field gradient at the nucleus, with the atoms at rest and no spin. η is that tensor's asymmetry, from 0 to 1, and near 1 the sign of C_Q means little. Q is 2.85783 for ²H, −25.58 for ¹⁷O, 772 for ¹¹⁵In, 107 for ⁷¹Ga and 122 for ⁶⁷Zn, in mb (Pyykkö, Mol. Phys. 116, 1328, 2018), the last good to 8%. The cores are frozen, so their polarisation is left out. The atoms described are any H, any hydroxyl's O, the nearest metal to any H on metal and, where electrons are trapped, the nearby metal or pair of metals whose spheres gain most s electrons in r²SCAN. Beside an H, those must also match the metals that hold the electrons in our DFT code. If that leaves no O or no metal, the most changed one is added, which is that within 4 Å whose 1s level the defect moves most, up or down. In, Ga and Zn count as bonded to O within 2.65, 2.35 and 2.5 Å, and to H within 2.45, 2.2 and 2.25, and H to O within 1.3.", "film's_making": "The film is modelled by 8 cubic, periodic and stoichiometric cells of 171 atoms, with no surface and no hydrogen of their own. A learned potential cooled each from a melt, at 10 K/ps from 1,900 to 700 K, at no pressure. r²SCAN relaxed the cells to zero pressure, though a cube keeps a shear stress of about 1 GPa, and aged them: it put a vacancy (neutral, and +2) or a proton at each O, or a hydride beside each metal atom, relaxed, undid that and relaxed again, and kept any form that was over 0.04 eV lower with no O–O or metal–metal bond. A wider search can still find lower ones. A sputtered or ALD film isn't made so, and its structure may differ.", "known_errors": "Against PySCF's r²SCAN with all electrons in 11 small molecules, the gradients at In, Ga and Zn were on average 10 to 12% too small with the usual potentials, and 2 to 4% with semicore ones, which free the next s and p shells. With either they were about 4% too small at O, and 3% too large at H. In four cells of amorphous InGaZnO₄, semicore potentials raised In's by 10%, Ga's by 9% and Zn's by 4%. No value here is corrected for that. In five defects' cells with the usual potentials, a cutoff of 600 eV or four k-points moved an element's in r²SCAN by under 1% on average. No larger cell was tried, and no second code has repeated a film.", "lab_check": "Against seven measured couplings of Zn, Ga and O in crystalline oxides and hydroxides, r²SCAN's median miss was 20%, which misses our bar of 15%, LAK's 20% and HSE06's 18%. r²SCAN's were 20 to 26% too small at three Ga, 43% at the one Zn, and up to 17% too large at three O. With semicore potentials, which we tried afterwards, its median miss was 18%. We found none at In or H, or in a film.", "series": "Quadrupole couplings: added H atoms in amorphous In–Ga–Zn oxide (In:Ga:Zn = 2:1:1)", "cell": {"name": "cell 6, site 108", "atoms_with_no_defect": "In36 Ga18 Zn18 O99", "side_Å": 13.0, "film's_density_g/cm³": 6.1}, "charge": "+1", "hydrogen_is": "a hydroxyl", "atoms_within_4_Å_of_the_defect_or_described_below,_by_their_numbers_in_this_cell,_xyz_in_Å": "H 171: 0.00 0.00 0.00; O 81: -0.23 -0.46 0.86; O 129: 0.35 0.35 -1.52; Ga 43: -1.34 -0.07 -2.09; Zn 66: 1.55 -0.44 1.99; In 32: -1.53 -2.22 0.52; Zn 69: 2.19 -0.65 -1.69; O 153: -1.83 -1.77 -1.56; In 15: -1.22 0.36 2.74; O 135: 1.22 2.84 0.35; In 3: 1.33 2.17 -1.81; O 108: -2.12 1.80 1.54; O 103: -2.50 1.24 -1.59; O 166: 1.73 -2.40 -1.24; O 98: 0.75 0.88 3.19; Zn 54: -0.66 3.26 0.82; O 111: 3.05 0.99 -1.48; Ga 41: -3.30 1.56 0.08; O 142: -1.35 -1.89 2.82; O 86: 1.88 -2.32 2.17; O 79: -0.06 -3.63 0.78; Ga 44: 2.31 -2.98 0.42; Zn 56: 1.49 2.59 2.39; O 115: 3.34 0.35 1.85", "about_this_form": ["The film doesn't go back once this defect is undone, so its changes include a lasting rearrangement."], "nuclei": [{"nucleus": "²H of atom 171", "is": "a hydroxyl's H", "neighbours_(and_how_many_O_each_metal_has)": "nearest O at 1.007 and 1.59 Å; its O has Zn at 2.10 Å (4 O), In at 2.21 Å (5 O), In at 2.28 Å (5 O)", "C_Q_MHz": {"r²SCAN": 0.177, "LAK": 0.174, "HSE06": 0.177}, "η": {"r²SCAN": 0.11, "LAK": 0.11, "HSE06": 0.11}}, {"nucleus": "¹⁷O of atom 81", "is": "a hydroxyl's O", "neighbours_(and_how_many_O_each_metal_has)": "Zn at 2.10 Å (4 O), In at 2.21 Å (5 O), In at 2.28 Å (5 O); H at 1.007 Å", "from_the_defect_Å": 1.01, "in_the_perfect_film": "Ga at 1.89 Å (4 O), In at 2.09 Å (5 O), In at 2.11 Å (5 O)", "moved_from_there_Å": 0.92, "in_the_perfect_film_in_r²SCAN": {"C_Q_MHz": 3.94, "η": 0.73}, "C_Q_MHz": {"r²SCAN": 3.97, "LAK": 3.97, "HSE06": 4.08}, "η": {"r²SCAN": 0.8, "LAK": 0.91, "HSE06": 0.81}}, {"nucleus": "¹¹⁵In of atom 32", "is": "the most changed metal within 4 Å", "neighbours": "O at 2.05, 2.07, 2.15, 2.21 and 2.33 Å; nearest metal In at 3.16 Å", "from_the_defect_Å": 2.75, "in_the_perfect_film": "O at 2.04, 2.05, 2.09, 2.21 and 2.42 Å; nearest metal Ga at 2.99 Å", "moved_from_there_Å": 0.28, "in_the_perfect_film_in_r²SCAN": {"C_Q_MHz": 243, "η": 0.6}, "C_Q_MHz": {"r²SCAN": 201, "LAK": 198, "HSE06": 209}, "η": {"r²SCAN": 0.97, "LAK": 0.98, "HSE06": 0.98}}], "other_atoms_within_4_Å": {"columns": "the atom (and its neighbours), its distance from the defect in Å, C_Q in MHz in the perfect film in r²SCAN, the same here in r²SCAN, LAK and HSE06, and η here in r²SCAN", "rows": ["O 129 (InGaZn, was InGa2Zn) 1.59 3.59 -3.07 -2.87 -3.25 0.61", "Ga 43 (4 O) 2.48 15.7 16.9 16.9 17.4 0.28", "Zn 66 (4 O) 2.56 36.0 31.6 32.1 31.7 0.48", "Zn 69 (4 O) 2.85 -36.8 -36.9 -37.0 -39.2 0.23", "O 153 (In2GaZn) 2.99 -1.45 2.36 2.15 2.51 0.61", "In 15 (5 O) 3.02 -167 201 199 209 0.77", "O 135 (InZn3) 3.11 -1.78 -2.01 -1.92 -2.10 0.59", "In 3 (6 O) 3.13 -221 265 263 276 0.68", "O 108 (InGaZn2) 3.17 2.57 -3.07 -2.89 -3.28 0.94", "O 103 (InGa2) 3.21 5.45 5.95 5.62 6.15 0.60", "O 166 (GaZn2) 3.21 3.98 3.94 3.74 4.05 0.80", "O 98 (InZn3) 3.39 -1.59 0.91 0.87 0.96 0.73", "Zn 54 (4 O) 3.42 26.7 26.8 27.4 -27.6 0.97", "O 111 (In2Zn) 3.54 3.10 3.24 2.96 3.39 0.53", "Ga 41 (5 O) 3.65 23.8 20.7 20.9 21.4 0.45", "O 142 (In4) 3.66 -3.11 3.21 2.98 3.43 0.89", "O 86 (InGaZn2) 3.69 4.59 3.93 3.78 4.05 0.60", "O 79 (In3) 3.71 4.54 4.30 4.04 4.52 0.23", "Ga 44 (4 O) 3.80 -11.9 11.5 11.6 12.0 0.66", "Zn 56 (4 O) 3.83 13.3 -14.9 -15.2 -15.5 0.66", "O 115 (In3Zn) 3.83 -1.55 1.70 -1.65 1.75 0.93"]}, "run_times": ["r²SCAN ground state, with core levels and field gradients, in VASP, 2 runs (171 to 172 atoms): 471 to 719 s each on 16 vCPUs (AMD EPYC).", "LAK ground state, with core levels and field gradients, in VASP (172 atoms): 538 s on 16 vCPUs (AMD EPYC).", "HSE06 ground state, with core levels and field gradients, in VASP (172 atoms): 3,930 s on 16 vCPUs (Intel Xeon)."]}